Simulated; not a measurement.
{"formula": "CsPbI3", "space_group": "Pm-3m", "property": "relaxed structure and formation energy", "method": {"name": "r²SCAN+rVV10", "program": "dft"}, "notes": ["A learned potential took the relaxation's first steps, and DFT finished it. No distortion of lower symmetry was looked for, except any that an order of spins or orbitals brings, so the crystal may be unstable against one.", "The values with spin–orbit coupling rest on a further run, with no atom moved. All the others leave it out. In our tests on four compounds of Pb, formation energies lay 0.12 eV per atom below measured enthalpies on average without the coupling, and 0.03 below with it.", "The hull is built from a list of measured and predicted phases of these elements, in the same method. Most of those were relaxed by a learned potential and then loosely by DFT, which in a few left the potential's cell as it was.", "Without spin–orbit coupling, which lowers free atoms of Tl, Pb, Bi and Po, the cohesive energy is too high.", "The formation energy is relative to bcc Cs, fcc Pb and solid I₂.", "A real form can lie above another if it is made at high pressure or temperature. DFT can also misrank two forms, as r²SCAN puts rutile above anatase, and hcp Co above bcc.", "Its two gaps alone don't show whether spin–orbit coupling has inverted the bands.", "Without spin–orbit coupling, the gap in r²SCAN+rVV10 of a compound of Pb, Bi or Po can be far wider than the real one, as it is in PbTe and Bi₂Te₃.", "With spin–orbit coupling a gap in r²SCAN+rVV10 is usually too narrow, unless the bands are inverted, so it needn't be nearer the real one than the gap without."], "values": {"formation_energy_eV_per_atom": -1.137, "energy_above_hull_meV_per_atom": 59, "cohesive_energy_eV_per_atom": 2.79, "band_gap_eV": 1.58, "gap_is_direct": true, "least_direct_gap_eV": 1.58, "density_g_per_cm3": 4.86, "volume_Å3_per_atom": 49.27, "magnetic_order": "none", "formation_energy_with_spin_orbit_eV_per_atom": -1.082, "band_gap_with_spin_orbit_eV": 0.27, "least_direct_gap_with_spin_orbit_eV": 0.27, "dimensions_of_bonding": 3, "is_polar": false, "nearest_neighbours_Å": {"Pb–I": 3.13, "Cs–I": 4.43}, "neighbours": {"Cs": "12 I at 4.43 Å [CsI₁₂ cuboctahedron]", "Pb": "6 I at 3.13 Å [PbI₆ octahedron]", "I": "2 Pb at 3.13 Å (180° apart) and 4 Cs at 4.43 Å"}, "lowest_mixture_of_other_formulas": [{"formula": "CsPb2I5", "space_group": "I4/mcm", "share_of_atoms": 0.686, "formation_energy_eV_per_atom": -1.014, "structure_is_from": "the Materials Project"}, {"formula": "Cs4PbI6", "space_group": "R-3c", "share_of_atoms": 0.314, "formation_energy_eV_per_atom": -1.522, "structure_is_from": "the Materials Project"}], "energy_above_that_mixture_meV_per_atom": 37}, "measured": ["The measured melting point is 758 K, by differential scanning calorimetry (van Hattem et al., Journal of Physical Chemistry C, 2023).", "Measured on CsPbI3 (Pnma): formation enthalpy -538.9 kJ/mol (solution calorimetry in DMSO).", "Measured on CsPbI3 (Pnma): volume 47.46 Å³/atom (295 K, diffraction).", "Measured on CsPbI3 (Pnma): volume 44.39 Å³/atom (293 K, diffraction).", "Measured on CsPbI3 (Pnma): volume 44.51 Å³/atom (295 K, diffraction)."], "structure": {"cell": {"a": 6.269}, "sites": [["Cs", "1a", 0, 0, 0], ["Pb", "1b", 0.5, 0.5, 0.5], ["I", "3c", 0, 0.5, 0.5]], "relaxed_in": "r²SCAN+rVV10", "before_relaxation": {"source": "a calculated one from the Materials Project", "space_group": "Pm-3m", "cell": {"a": 6.275}, "sites": [["Cs", "1a", 0, 0, 0], ["Pb", "1b", 0.5, 0.5, 0.5], ["I", "3c", 0, 0.5, 0.5]]}}, "notes_on_the_results": {"notes": ["Through its 6 I, Pb shares corners with 6 Pb (Pb–I–Pb 180°). That count leaves out Cs.", "The crystal lies 59 meV per atom above another structure of this formula, a measured one (COD 4127358) in space group Pnma. That structure has a formation energy of −1.196 eV per atom and 44.3 Å³ per atom, and is listed with 20 atoms in its primitive cell. On its own mesh of k-points, that structure's gap is 2.9 eV in r²SCAN+rVV10.", "The relaxed crystal is itself among the listed phases, one from the Materials Project, and the Materials Project or the COD lists a sample in its space group.", "No moments survive from a start with parallel spins.", "The band gap is direct, at R."], "on_the_method": {"known_error": "On compounds with a large volume per atom in our tests, it missed measured formation enthalpies by 0.06 eV per atom and volumes by 1.7% on average. Its competing phases and elements may have used any of our builds. Put on one zero, their energies agreed within 0.13 meV per atom in nine of ten, but about one magnetic run in fifty ended in another state."}}, "run_times": {"relaxation_and_ground_state": ["r²SCAN+rVV10 single point, 2 runs (5 atoms): 5 s (32 k-points) and 9 s (54 k-points, spin-polarised) on 4 vCPUs (AMD EPYC).", "r²SCAN+rVV10 relaxation, 2 runs (5 atoms): 12 s (54 k-points, 5 steps) and 17 s (256 k-points, 4 steps) on 4 vCPUs (AMD EPYC).", "r²SCAN+rVV10 single point with band energies, 2 runs (5 atoms, 54 k-points): 6 s (bands at 2 k-points) and 10 s (bands at 19 k-points) on 4 vCPUs (AMD EPYC).", "r²SCAN+rVV10+SOC single point with band energies (5 atoms, 32 k-points, bands at 6 k-points): 10 s on 4 vCPUs (AMD EPYC).", "r²SCAN+rVV10+SOC single point with band energies (5 atoms, 32 k-points, with a search for the band edges over many further k-points): 6 s on 16 vCPUs (AMD EPYC).", "Together these used 6.2 vCPU-minutes."]}}